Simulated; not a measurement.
{"formula": "Li2SO4", "space_group": "Cmcm", "property": "band gap under pressure", "method": {"name": "r²SCAN, from cells of slightly less and more volume with the shape and atoms relaxed, at 0 K", "program": "dft", "known_error": "In our tests of r²SCAN on nine mostly stiff crystals without moments, the gap's dE/d ln V was on average 1.0 eV from the measured one and its dE/dP 7 meV per GPa, though a soft crystal's error per GPa can be many times that."}, "notes": ["The remaining notes are on the crystal's structure and ground state.", "A real form can lie above another if it is made at high pressure or temperature. DFT can also misrank two forms, as r²SCAN puts rutile above anatase, and hcp Co above bcc.", "The gap in r²SCAN is typically 20 to 30% too narrow, by our tests."], "structure": {"cell": {"a": 5.483, "b": 8.121, "c": 6.1}, "sites": [["Li", "4a", 0, 0, 0], ["Li", "4c", 0, 0.3271, 0.25], ["S", "4c", 0, 0.6467, 0.25], ["O", "8f", 0, 0.2484, 0.5535], ["O", "8g", 0.2181, 0.5369, 0.25]], "relaxed_in": "r²SCAN", "starting_structure": "a calculated one from the Materials Project"}, "values": {"gap_slope_with_pressure_meV_per_GPa": 87.2, "gap_slope_with_log_volume_eV": -5.39, "least_direct_gap_slope_with_log_volume_eV": -5.98, "hydrostatic_bulk_modulus_GPa": 61.8}, "measured": ["Measured on Li2SO4 (fcc, Fm-3m): bulk modulus 19.7 GPa (single crystal, 920 K, calculated from measured elastic constants, Brillouin scattering).", "Measured on Li2SO4 (fcc, Fm-3m): bulk modulus 19.7 GPa (single crystal, 920 K, from elastic constants, Brillouin scattering)."], "ground_state": {"method": "r²SCAN", "program": "dft", "energy_above_hull_meV_per_atom": 35, "band_gap_eV": 7.1, "magnetic_order": "none"}, "notes_on_the_results": {"notes": ["With 2% less and more volume (steps of 0.02 in ln V), and the shape and atoms relaxed, the pressure changes by +1.30 and −1.17 GPa, which is a bulk modulus of 61.8 GPa. Each 1% of volume changes a by 0.42%, b by 0.33% and c by 0.25%.", "The r²SCAN gap changes by +108 meV when squeezed and by −108 meV when stretched, so dE/d ln V is −5.39 eV and dE/dP is 87.2 meV per GPa.", "The least direct gap changes by +120 meV when squeezed and by −119 meV when stretched, so its dE/d ln V is −5.98 eV and its dE/dP is 96.7 meV per GPa.", "The remaining notes are on the crystal's structure and ground state.", "The crystal lies 35 meV per atom above another structure of this formula, a measured one (COD 2106816) in space group P2_1/c."]}, "run_times": {"this_property": ["r²SCAN relaxation in a fixed cell, 8 runs (14 atoms, 320 k-points): from 6 s (4 steps) to 10 s (5 steps) on 16 vCPUs, summing to 65 s.", "r²SCAN single point with band energies, 3 runs (14 atoms, bands at 54 k-points): from 9 s (60 k-points) to 10 s (72 k-points) on 4 vCPUs (Intel Xeon), summing to 28 s.", "Together these used 19 vCPU-minutes."]}}